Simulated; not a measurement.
{"step": "Ni(CH3CH(CH2)CH3)Cl* → Ni(CH3C(CH2)CH3)Cl* + H*", "abbreviations": {"CH3CH(CH2)CH3": "isobutyl, C4H9"}, "face": "NiAl(110)", "about": "Part of a network of reactions for the thermal atomic layer deposition of NiAl on itself. The slab was cut from the crystal at rev-vdW-DF2's lattice (a = 2.881 Å), and is 6.2 Å thick, with its lowest 50% of atoms held and Al and Ni outermost. In rev-vdW-DF2 it had the lowest surface energy of 8 endings of 5 low-index faces that aren't polar, each in its smallest cell, at chemical potentials midway between those of the film's equilibria with its two neighbouring solids. In rev-vdW-DF2's tests of this slab with Cl, CO and an adatom, a finer k-mesh than the energies' moved an energy of adsorption by up to 0.02 eV (1.2%), a wider cell (where the site was the same) by 0.01 eV (1.1%), and more held layers by 0.04 eV (2.9%), where the percentages are of those energies' mean size.", "method": "Plane-wave PAW DFT in our DFT code. rev-vdW-DF2 made the structures and vibrations, from starts that learned potentials proposed, and r²SCAN+rVV10, optB88-vdW and RPBE are single points on those structures. optB88-vdW is close kin to rev-vdW-DF2, so their agreement shows little, and RPBE has no dispersion, so it binds large fragments too weakly. A star marks what is adsorbed. Each fragment is alone in its cell on a clean face, where a film that grows is crowded and rough. Energies are electronic, with no zero-point energy unless they say so. The slab is Al32Ni32, with its lowest 32 atoms held, in a cell of 0.94 nm² by 25 Å, with a dipole correction. Its k-mesh is 2×2 shifted for structures and 3×3 for energies, which are extrapolated from a Gaussian smearing of 0.2 eV. Each energy had a search for lower electronic states. rev-vdW-DF2's also tested for a magnet, and the other methods have spin only where it found one. Wavenumbers are with the slab held still, so by the reduced mass the stretch of a bond to one of its atoms is too low, by up to about half where that atom is much the lighter. Reactants and products are each at their lowest found, and apart, from runs that aren't among those timed here. Atoms count as bonded within 1.22 times the sum of their covalent radii plus 0.1 Å, and hollows of different stacking aren't told apart.", "search": "The learned potential PET-MAD began 18 scans and 40 guesses with the bonds half made, and refined the lowest, which it also tried at 24 other places. Another learned potential climbed from 32 copies of the lowest tops. DFT tried 3 of the lowest paths, and a lower one may exist. Moves between sites and conformers are taken to be faster than the step. One calculator jumped between all these structures, which is the likely cause of any warning on its trajectory's energy.", "known_errors": ["Against 15 barriers of small molecules on Ru, Rh, Ir and NiAl, derived from measurements (three are those of functionals that match molecular beams, one of them RPBE), the mean absolute error was 0.41 eV (46% of the mean size) in rev-vdW-DF2, 0.50 (55%) in r²SCAN+rVV10, 0.35 (39%) in optB88-vdW and 0.16 (18%) in RPBE. On average rev-vdW-DF2 put the 7 from the gas 0.56 eV (77%) too low, the 5 splittings on the surface 0.29 eV (31%) too low and the 3 recombinations 0.28 eV (22%) too high. In rev-vdW-DF2, 29 differences between them of over 0.2 eV (0.87 on average) were 58% off, and 86% had the right sign. So rev-vdW-DF2 missed our pass mark (0.2 eV and 25%, with differences under 50% off and 85% right in sign). RPBE met it. Trends between faces are barely tested. No measured case had a halogen, a precursor or a large ligand, or was on Mo or a silicide.", "In all 26 whole reactions that were checked against tabulated enthalpies (of metal halides, carbonyls and RuO₄), all four methods put the way from the gaseous precursor to the film too far uphill, by a mean 1.6 to 1.9 eV a molecule (47% to 57% of the mean size). Their spread doesn't show this error, and how it's shared among the steps is unknown.", "A random 162 steps were searched again on PET-MAD alone, about three times as hard and from another seed. In rev-vdW-DF2 its top was over 0.1 eV lower (about 14% of a typical barrier) in 24, and that much higher in 11. Only 10 of the lower ones were converged saddles that lead to the products, and those were at most 0.5 eV lower.", "As a test of the program alone, VASP made r²SCAN+rVV10 single points on the same structures for 1099 steps of smaller fragments without spin. Its barriers differed from our DFT code's by a mean 0.004 eV (0.6% of their mean size), and by at most 0.03."], "outcome": "The top is a saddle that was converged on DFT's forces, with a negative curvature along its mode. DFT relaxations from its two sides gave the structures before and after it. Those could stop at 0.05 eV/Å, so either may be a shelf and no true minimum.", "top_above_the_reactants_eV": {"rev-vdW-DF2": 0.43, "r²SCAN+rVV10": 0.43, "optB88-vdW": 0.47, "RPBE": 0.51, "range": "0.08 eV, 17% of their mean size (0.04 eV without RPBE)"}, "reaction_energy_eV": {"rev-vdW-DF2": -0.34, "r²SCAN+rVV10": -0.42, "optB88-vdW": -0.28, "RPBE": -0.33, "range": "0.14 eV, 41% of their mean size (0.14 eV without RPBE)", "signs": "agree"}, "rates": {"about": "By transition-state theory, at kT/h over the highest in free energy of the top and the two sides, with no tunnelling, diffusion or count of equivalent paths. Where two fragments meet, a constant is per site, and is to be multiplied by both coverages. The adsorbate's atoms vibrate harmonically on a rigid slab, with imaginary modes and those under 50 cm⁻¹ raised to that, which understates the entropy of what is loosely bound.", "°C": [200, 300, 400], "forward": {"rev-vdW-DF2_zero_point_change_to_the_top_eV": -0.11, "rev-vdW-DF2_prefactor_over_the_top_at_300_°C_per_s": "5.4e+12", "log10_rate_constant_per_s": {"rev-vdW-DF2": [9.3, 9.9, 10.4], "r²SCAN+rVV10": [9.2, 9.9, 10.4], "optB88-vdW": [8.9, 9.6, 10.1], "RPBE": [8.5, 9.3, 9.8], "range": [0.8, 0.6, 0.6], "range_without_RPBE": [0.4, 0.3, 0.3]}}, "backward": {"rev-vdW-DF2_zero_point_change_to_the_top_eV": 0.0, "rev-vdW-DF2_prefactor_over_the_top_at_300_°C_per_s": "7.8e+12", "log10_rate_constant_per_s": {"rev-vdW-DF2": [4.7, 6.2, 7.2], "r²SCAN+rVV10": [3.8, 5.4, 6.6], "optB88-vdW": [4.9, 6.3, 7.3], "RPBE": [4.0, 5.6, 6.7], "range": [1.1, 0.9, 0.7], "range_without_RPBE": [1.1, 0.9, 0.7]}}}, "in_rev-vdW-DF2": {"apart": {"Ni(CH3CH(CH2)CH3)Cl*": "Ni to 2 Al and 2 Ni; C to 1 Al; Cl to 1 Al", "Ni(CH3C(CH2)CH3)Cl*": "Ni to 2 Al and 2 Ni; Cl to 1 Al", "H*": "H to 1 Al and 2 Ni"}, "along_the_path": {"before": {"eV_against_the_top_on_the_structures_mesh": -0.3, "parting_C5–H6_Å": 1.12, "bonded": "Ni to 2 Al and 2 Ni; C to 1 Al; Cl to 1 Al"}, "top": {"eV_against_the_top_on_the_structures_mesh": 0.0, "parting_C5–H6_Å": 1.45, "bonded": "Ni to 2 Al and 2 Ni; Cl to 1 Al"}, "after": {"eV_against_the_top_on_the_structures_mesh": -0.6, "parting_C5–H6_Å": 2.76, "bonded": "Ni to 2 Al and 2 Ni; H to 1 Ni; Cl to 1 Al"}}, "at_the_top": {"bonds_to_the_slab_Å": {"Ni1–Ni(s)": [2.37, 2.48], "Ni1–Al(s)": [2.4, 2.71], "Cl15–Al(s)": [2.28]}, "own_bonds_Å": {"Ni1–C2": 1.97, "Ni1–C5": 2.16, "C2–C5": 1.44, "Ni1–H6": 1.56, "C5–C7": 1.52, "C5–C11": 1.52, "Ni1–Cl15": 2.59}, "bader_charge_e": -0.95, "bader_charges_e": {"Ni1": -0.12, "C2": -0.15, "C5": -0.04, "C7": 0.02, "C11": 0.03, "Cl15": -0.75}, "work_function_eV": {"clean": 4.89, "with_it": 4.41}, "d_band_centre_of_the_bonded_atoms_when_clean_eV": -1.53, "largest_move_of_a_slab_atom_Å": 0.18, "wavenumbers_cm-1": "778i 39 56 56 80 110 120 127 161 204 215 239 264 283 383 392 433 506 676 772 804 877 921 946 1001 1009 1070 1220 1286 1345 1363 1418 1426 1430 1448 1452 1692 2914 2933 2977 2989 2993 3011 3046 3093", "structure_Å": "Ni1 0.00 0.00 1.66; C2 0.73 -0.29 3.47; H3 0.44 0.58 4.07; H4 1.81 -0.50 3.44; C5 -0.19 -1.39 3.31; H6 -0.73 -1.35 1.96; C7 0.42 -2.78 3.25; H8 1.34 -2.81 2.64; H9 0.68 -3.09 4.27; H10 -0.29 -3.52 2.85; C11 -1.50 -1.35 4.08; H12 -2.24 -2.03 3.63; H13 -1.32 -1.69 5.11; H14 -1.93 -0.35 4.12; Cl15 -1.82 1.68 2.41; Al(s) 1.39 -1.09 0.04; Al(s) -1.93 1.20 0.18; Ni(s) -1.19 -1.22 -0.14; Ni(s) 0.59 1.34 -0.20"}}, "run_times": ["a search for a fragment's poses with the learned potential PET-MAD (79 atoms): 597 s on 16 vCPUs (Intel Xeon).", "a search for a step's saddles with the learned potential PET-MAD (79 atoms): 2,880 s on 16 vCPUs (Intel Xeon).", "rev-vdW-DF2 search for a saddle and its ends in our DFT code, with the learned potential PET-MAD choosing the steps, 2 runs (79 atoms): 485 to 1,138 s each on 16 vCPUs (AMD EPYC, Intel Xeon).", "rev-vdW-DF2 relaxation of a slab in our DFT code (64 atoms): 23 s on 16 vCPUs (AMD EPYC).", "rev-vdW-DF2 single point on a slab in our DFT code, with a search for lower electronic states, 3 runs (64 to 79 atoms): 12 to 203 s each on 16 vCPUs (AMD EPYC).", "r²SCAN+rVV10 single point on a slab in our DFT code, with a search for lower electronic states, 2 runs (64 to 79 atoms): 68 to 164 s each on 16 vCPUs (AMD EPYC, Intel Xeon).", "optB88-vdW single point on a slab in our DFT code, with a search for lower electronic states, 2 runs (64 to 79 atoms): 25 to 46 s each on 16 vCPUs (AMD EPYC).", "RPBE single point on a slab in our DFT code, with a search for lower electronic states, 2 runs (64 to 79 atoms): 17 to 38 s each on 16 vCPUs (AMD EPYC).", "searches for saddles and their ends with a learned potential, and not DFT (79 atoms): 17 s on one shared H100.", "rev-vdW-DF2 force constants of an adsorbate by finite differences in our DFT code, 3 runs (79 atoms): 311 to 405 s each on 16 vCPUs (AMD EPYC, Intel Xeon)."]}